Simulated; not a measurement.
{"formula": "K2TeBr6", "space_group": "Fm-3m", "property": "electric field gradients and quadrupole couplings", "method": {"name": "r²SCAN+rVV10", "program": "dft", "known_error": "In our tests on 74 crystals, 83 quadrupole couplings of various elements lay typically 10% from the measured ones, and within 25% four times in five, though small ones can be far off."}, "notes": ["The gradients are for atoms at rest. Vzz is the tensor's principal value of largest size. A coupling is the size of eQVzz/h, for the isotope's tabulated quadrupole moment Q (Stone, IAEA, INDC(NDS)-0833, 2021).", "Spin–orbit coupling is left out, which can move the gradients at and beside Te. In our tests it moved some heavy elements' by next to nothing, and Bi's in Bi₂Se₃ by over half.", "The remaining notes are on the crystal's structure and ground state.", "A real form can lie above another if it is made at high pressure or temperature. DFT can also misrank two forms, as r²SCAN puts rutile above anatase, and hcp Co above bcc.", "The gap of a halide in r²SCAN+rVV10 is typically 25 to 35% too narrow, by our tests."], "values": {"sites": {"K": {"Vzz_1e21_V_per_m2": 0.0}, "Te": {"Vzz_1e21_V_per_m2": 0.0}, "Br": {"Vzz_1e21_V_per_m2": 35.3, "asymmetry": 0.0, "Vzz_axis": "along ⟨100⟩ (towards a neighbouring Te)", "isotope": "79Br", "quadrupole_coupling_size_MHz": 263, "highest_NQR_line_MHz": 132}}}, "structure": {"cell": {"a": 10.621}, "sites": [["K", "8c", 0.25, 0.25, 0.25], ["Te", "4a", 0, 0, 0], ["Br", "24e", 0.2541, 0, 0]], "relaxed_in": "r²SCAN+rVV10", "starting_structure": "a calculated one from the Materials Project"}, "ground_state": {"method": "r²SCAN+rVV10", "program": "dft", "energy_above_hull_meV_per_atom": 23, "magnetic_order": "none"}, "notes_on_the_results": {"notes": ["Among the atoms of Br, Vzz lies along 3 different directions.", "By Löwdin's projections, Br's p orbital along the axis of Vzz holds 1.57 electrons, and the two across it 1.94 each on average. These counts move charge from anions to cations, so they compare only between sites with like neighbours, and to about 0.03 electron. In our tests such counts followed large changes of a gradient, but not always those of about 10%.", "The remaining notes are on the crystal's structure and ground state.", "The crystal lies 23 meV per atom above another structure of this formula, a measured one (COD 2107057) in space group P2_1/c."]}, "run_times": {"this_property": ["r²SCAN+rVV10 single point with electric field gradients (9 atoms, 5×5×5 k-mesh): 12 s on 4 vCPUs (Intel Xeon).", "r²SCAN+rVV10 single point (9 atoms, 5×5×5 k-mesh): 15 s on 4 vCPUs (Intel Xeon).", "Together these used 1.8 vCPU-minutes."]}}